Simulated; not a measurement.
{"formula": "CoO", "space_group": "Fm-3m", "property": "the optical frequencies, with the atoms that move in each", "method": {"name": "lattice dynamics at Γ, starting from the crystal as relaxed in RPBE", "program": "our DFT code", "run_in": "RPBE", "as_run": ["Our DFT code calculated the vibrations at Γ by perturbation theory in RPBE, for the relaxed crystal, in its magnetic order and averaged over that order's domains."], "in_general": "The harmonic frequencies at the zone centre of the primitive cell are calculated in the ground state's own method and magnetic order, for a metal or an insulator. They leave out the longitudinal shift, anharmonicity and the rest of the zone, so they can't show that a crystal is stable. Against 15 or more crystals' measurements, r²SCAN's and HSE06's highest frequency was typically 2 or 3% off, more if soft. Our DFT code gives the force constants, or VASP the forces on displaced atoms, from which our own scripts take them. The scripts impose the crystal's symmetry and the acoustic sum rule, and find the modes.", "caveats": ["The ground state's runs didn't search the filling of the open d or f shell, so a state of lower energy, perhaps with a gap, may have been missed."]}, "notes": ["Our DFT code calculated the vibrations at Γ by perturbation theory in RPBE, for the relaxed crystal, in its magnetic order and averaged over that order's domains."], "structure": {"cell": {"a": 4.294}, "sites": [["Co", "4a", 0, 0, 0], ["O", "4b", 0.5, 0.5, 0.5]], "relaxed_in": "RPBE", "starting_structure": "a measured one from the Crystallography Open Database"}, "values": {"lowest_optical_vibration_at_Γ_in_cm⁻¹": 293, "highest_vibration_at_Γ_without_the_longitudinal_shift_in_cm⁻¹": 293}, "notes_on_the_results": {"notes": ["Optical vibrations at Γ in cm⁻¹: 293 (×3). Its kinetic energy is 79% O and 21% Co.", "Each element's frequency in cm⁻¹, if one of its atoms moved in every primitive cell, all in step, with the other atoms held, as a root mean square over sites and directions: Co 135 and O 260. That leaves out the forces between an atom and its own copies, the nearest 3.0 Å away, so an atom that moved alone could be far faster. The root mean square of all the frequencies at Γ, with the three acoustic ones as zero, is 207 cm⁻¹."]}, "run_times": {"this_calculation": ["Our DFT code, RPBE DFPT Γ-point phonons with their ground state (4 atoms, 5,324 k-points, spin-polarised): 2.3 min on 16 vCPUs (AMD EPYC)."]}}